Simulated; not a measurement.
{"formula": "FeVO4", "space_group": "P2/c", "property": "orbital make-up of the electronic states", "method": {"name": "r²SCAN+U (U = 2.5 eV on Fe and 1 eV on V), with Löwdin's projections of the states", "program": "our DFT code", "known_error": "In our tests on eleven compounds of Cr to Ni, VASP's U, which acts on other orbitals than our DFT code's, gave the d states 1 to 9 points more of the valence edge, in one made the lowest empty state another band's, and moved the d states' centre up by up to 0.4 eV and the anion's p down by up to 0.6 in the five where those were compared, while another choice of orbitals often changes a share by 10 to 60% of itself."}, "notes": ["Our DFT code projects the states on free atoms' orbitals, made orthogonal by Löwdin's method, and our own script averages over energy, so counts and shares are approximate.", "A shell's centre is the mean energy of the middle 80% of its filled states, over all its element's atoms, and its marks are the means around their 10% and 90% points. Its count includes its share of the bonds, so a formally empty shell has one too.", "What a shell has below the lowest energy that is counted, as in the 2s bands of N, O and F, is left out, so its count can be short.", "Energies are from the valence-band top, and states are counted down to −12 eV. A shell may have gaps between its marks, so its centre is a mean and needn't be a level. Weight in a distant band can pull a mark far out, and the centre too.", "The U lowers the filled states of the shell that it acts on and raises the empty ones, so these figures depend on its size.", "The shares of the highest filled and the lowest empty state are means over any states that are degenerate with them. Those within 0.3 eV can differ, since a flatter band nearby can outweigh that state.", "The rest of the states lies in shells that aren't named, such as most elements' outer s, or in no orbital, as between the atoms. Most metals' empty p shells aren't projected on, so their neighbours' counts and shares take in part of that weight.", "The remaining notes are on the crystal's structure and ground state.", "In our tests on oxides, the gap in r²SCAN with a U missed measured ones by 0.5 eV on average, and was about as often too wide as too narrow.", "r²SCAN+U can choose the wrong magnetic order, or give one to a crystal that really has none."], "caution": "The crystal's structure or ground state is in some doubt; see the notes after the results.", "values": {"filled_shells": {"Fe 3d": {"electrons_per_atom": 5.6, "centre_eV": -5.83, "lower_mark_eV": -7.1, "upper_mark_eV": -1.9}, "V 3d": {"electrons_per_atom": 2.8, "centre_eV": -3.68, "lower_mark_eV": -5.7, "upper_mark_eV": -1.3}, "O 2p": {"electrons_per_atom": 4.9, "centre_eV": -2.85, "lower_mark_eV": -5.5, "upper_mark_eV": -0.7}}, "shares_within_0.3_eV_of_the_valence_band_top_percent": {"O 2p": 85, "Fe 3d": 10, "V 3d": 3, "the rest": 2}, "shares_within_0.3_eV_of_the_conduction_band_bottom_percent": {"V 3d": 54, "Fe 3d": 33, "O 2p": 11, "the rest": 3}, "shares_of_the_highest_filled_state_percent": {"O 2p": 87, "Fe 3d": 11, "V 3d": 1, "the rest": 1}, "shares_of_the_lowest_empty_state_percent": {"V 3d": 63, "Fe 3d": 24, "O 2p": 12, "the rest": 1}}, "structure": {"cell": {"a": 4.504, "b": 5.512, "c": 4.796, "beta": 90.55}, "sites": [["Fe", "2e", 0, 0.1818, 0.25], ["V", "2f", 0.5, 0.6808, 0.25], ["O", "4g", 0.242, 0.124, 0.597], ["O", "4g", 0.28, 0.389, 0.0636]], "relaxed_in": "r²SCAN+U (U = 2.5 eV on Fe and 1 eV on V)", "starting_structure": "a calculated one from the Open Quantum Materials Database"}, "ground_state": {"method": "r²SCAN+U", "program": "our DFT code", "energy_above_hull_meV_per_atom": 31, "magnetic_order": "antiferromagnetic"}, "notes_on_the_results": {"notes": ["The remaining notes are on the crystal's structure and ground state.", "Another structure of this formula, a measured one (COD 1525160) in space group P-1, lies 30 meV per atom below the crystal."]}, "run_times": {"this_property": ["Our DFT code, r²SCAN+U single point with density of states (24 atoms, 90 k-points, 720-point k-mesh for the density of states, spin-polarised): 50 s on 16 vCPUs (AMD EPYC)."]}}